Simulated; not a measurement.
{"formula": "Nb3Ru4Cu", "space_group": "I4/mmm", "property": "electric field gradients and quadrupole couplings", "method": {"name": "r²SCAN", "program": "dft", "known_error": "In our tests on 74 crystals, 83 quadrupole couplings of various elements lay typically 10% from the measured ones, and within 25% four times in five, though small ones can be far off."}, "notes": ["The gradients are for atoms at rest. Vzz is the tensor's principal value of largest size. A coupling is the size of eQVzz/h, for the isotope's tabulated quadrupole moment Q (Stone, IAEA, INDC(NDS)-0833, 2021). A site's number counts its element's sites in the structure's order."], "caution": "Some of these results are doubtful; see the notes after them.", "structure": {"cell": {"a": 4.421, "c": 12.297}, "sites": [["Nb", "2a", 0, 0, 0], ["Nb", "4e", 0, 0, 0.2595], ["Ru", "8g", 0, 0.5, 0.1263], ["Cu", "2b", 0, 0, 0.5]], "relaxed_in": "r²SCAN", "starting_structure": "a guess, made by putting other elements into another crystal's structure, and relaxing or resizing it with learned potentials"}, "values": {"sites": {"Nb1": {"Vzz_1e21_V_per_m2": -4.08, "asymmetry": 0.0, "isotope": "93Nb", "quadrupole_coupling_size_MHz": 31.6, "highest_NQR_line_MHz": 5.26}, "Nb2": {"Vzz_1e21_V_per_m2": 2.93, "asymmetry": 0.0, "isotope": "93Nb", "quadrupole_coupling_size_MHz": 22.7, "highest_NQR_line_MHz": 3.78}, "Ru": {"Vzz_1e21_V_per_m2": 3.31, "asymmetry": 0.56, "isotope": "101Ru", "quadrupole_coupling_size_MHz": 36.8, "highest_NQR_line_MHz": 10.5}, "Cu": {"Vzz_1e21_V_per_m2": 0.68, "asymmetry": 0.0, "Vzz_axis": "along c (towards a neighbouring Nb)", "isotope": "63Cu", "quadrupole_coupling_size_MHz": 3.63, "highest_NQR_line_MHz": 1.82}}}, "ground_state": {"method": "r²SCAN", "program": "dft", "energy_above_hull_meV_per_atom": 0, "magnetic_order": "none"}, "notes_on_the_results": {"notes": ["By Löwdin's projections, Cu's d orbitals hold 9.72 electrons, and dxy + dx²−y² − (dxz + dyz)/2 − dz² is +0.02, with z along the axis of Vzz. These counts move charge from anions to cations, so they compare only between sites with like neighbours, and to about 0.03 electron. A positive imbalance makes Vzz more positive, but uneven p orbitals, which aren't counted, often outweigh it.", "At Nb1, Nb2 and Ru, a coarser mesh of k-points may change the gradient by up to a quarter, or by 0.04 × 10²¹ V/m² where it is small."]}, "run_times": {"this_property": ["r²SCAN single point with electric field gradients (8 atoms, 4,000 k-points): 15 s on 16 vCPUs (AMD EPYC).", "r²SCAN single point with electric field gradients (8 atoms, 1,600 k-points): 28 s on 4 vCPUs (AMD EPYC).", "r²SCAN single point (8 atoms, 800 k-points): 19 s on 4 vCPUs (AMD EPYC).", "Together these used 7.1 vCPU-minutes."]}}